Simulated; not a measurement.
{"formula": "AuAsO4", "space_group": "C2/c", "property": "refractive index and optical absorption", "method": {"name": "r²SCAN by independent particles, moved to HSE06's gap, without excitons, local fields, phonons or spin–orbit coupling", "program": "dft", "known_error": "In our tests on 54 crystals with direct gaps over 1.2 eV, it missed the refractive index measured below the gap by 3% on average, while Abbe numbers were about a quarter too high, and absorption near the edge was often only half the measured."}, "notes": ["Local fields, which are strong in a molecule or a molecular ion, would lower the index most along its bonds, and can halve the birefringence. If p, d or f levels of Au form a band edge, spin–orbit coupling mixes them, which can brighten a weak or forbidden transition, though not one that parity forbids, and can shrink the spread between polarisations.", "If this gap lies between the filled and the empty d levels of Au, excitations within that shell can absorb light far below it.", "The onsets share the error of HSE06's gap. In our one test on a compound with trivalent Cu, Ag or Au, the mixed-valent AgO, HSE06's gap was a few tenths of an eV narrower than the measured one, though it often overstates other metals' gaps between d levels.", "Coordinates of k are in the reciprocal axes of the conventional cell.", "The remaining notes are on the crystal's structure and ground state.", "In our tests on compounds of Rh, Ir, Pd, Pt or Au with oxygen or a halogen, the gap in r²SCAN was typically 30 to 50% narrower than HSE06's, which may itself be too wide."], "values": {"refractive_index_at_long_wavelengths": 1.96, "electronic_permittivity": 3.84, "refractive_index_at_589_nm": 2.02, "refractive_index_at_589_nm_by_polarisation": {"along b": 1.86, "at 48° from c": 2.04, "at 42° from a": 2.14}, "birefringence_at_long_wavelengths": 0.257, "birefringence_at_589_nm": 0.283, "abbe_number": 22, "onset_of_direct_absorption_at_1_per_μm_eV": 3.93, "onset_above_band_gap_eV": 0.21, "onset_of_direct_absorption_at_10_per_μm_eV": 4.34, "direct_absorption_at_589_nm_per_μm": 0, "efficiency_of_an_ideal_solar_cell_0.5_μm_thick_by_direct_absorption_percent": 0.1}, "structure": {"cell": {"a": 8.029, "b": 5.881, "c": 7.849, "beta": 96.34}, "sites": [["Au", "4c", 0.25, 0.25, 0], ["As", "4e", 0, 0.0658, 0.25], ["O", "8f", 0.0212, 0.229, 0.0742], ["O", "8f", 0.1808, 0.086, 0.7826]], "relaxed_in": "r²SCAN", "starting_structure": "a calculated one from the Materials Project"}, "ground_state": {"method": "r²SCAN", "program": "dft", "energy_above_hull_meV_per_atom": 0, "magnetic_order": "none"}, "notes_on_the_results": {"notes": ["Every transition is moved up by 1.35 eV, which makes the least direct gap 3.79 eV, as in HSE06. The band gap in HSE06 is 3.72 eV, and without phonons nothing is absorbed between the two.", "The transition across r²SCAN's least direct gap, at the zone-boundary point k = (1, 0, 0), is forbidden or nearly so: its Kane energy 2|p|²/m is under 0.01 eV. The first transition at that point whose mean Kane energy is 1 eV or more lies 1.77 eV higher.", "Some polarisation reaches 1 per μm at 3.86 eV, and at 3.98 eV all of them do, a spread of 0.12 eV.", "Up to 11 eV, the mean ε₂, smoothed, has 5 peaks, of which the lowest in energy and the most prominent are 1.1 at 4.4 eV, 5.4 at 5.1 eV, 5.6 at 6.0 eV and 2.3 at 7.9 eV.", "In hindsight, the test on AgO probably shows no error of HSE06's."]}, "run_times": {"this_property": ["HSE06 single point with band energies (12 atoms, 48 k-points, bands at 3 k-points): 27 s on 16 vCPUs (AMD EPYC).", "r²SCAN single point with independent-particle optics, 2 runs (12 atoms, 100 k-points): 8 s (1 k-point for the optics, 19 empty bands) and 2.8 min (39 empty bands) on 4 vCPUs (AMD EPYC).", "Together these used 19 vCPU-minutes."]}}